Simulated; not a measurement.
{"formula": "Cu2PdGeSe4", "space_group": "I-42m", "property": "band gap", "method": {"name": "HSE06, without phonons or spin–orbit coupling", "program": "dft", "known_error": "In our tests HSE06 closed several narrow gaps, of up to 0.3 eV, and an optical one of 0.75 eV. A zero can also be false where the real crystal has a lower symmetry."}, "notes": ["The calculation keeps the crystal's symmetry, so it could miss a gap that needs orbitals or charges to order, or atoms to pair."], "values": {"band_gap_eV": 0.0}, "structure": {"cell": {"a": 5.711, "c": 10.655}, "sites": [["Cu", "4d", 0, 0.5, 0.25], ["Pd", "2a", 0, 0, 0], ["Ge", "2b", 0, 0, 0.5], ["Se", "8i", 0.2438, 0.2438, 0.3704]], "relaxed_in": "r²SCAN", "starting_structure": "a calculated one from the Alexandria database"}, "ground_state": {"method": "r²SCAN", "program": "dft", "energy_above_hull_meV_per_atom": 93, "band_gap_eV": 0.0, "magnetic_order": "none"}, "run_times": {"this_property": ["HSE06 single point with band energies (8 atoms, 5×5×5 k-mesh, bands at 8 k-points): 72 s on 16 vCPUs (Intel Xeon).", "HSE06 single point (8 atoms, 5×5×5 k-mesh): 41 s on 16 vCPUs (Intel Xeon).", "Together these used 30 vCPU-minutes."]}}